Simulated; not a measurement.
{"formula": "RbSn2Br5", "space_group": "I4/mcm", "property": "the gap, split-off energies, and Rashba and valley splittings of an insulator", "method": {"name": "a study of the band edges with spin–orbit coupling, starting from the crystal as relaxed in r²SCAN+rVV10", "program": "dft", "settings": {"functional": "r2SCAN"}, "run_in": "r²SCAN with spin–orbit coupling", "as_run": ["The DFT code calculated the crystal again in r²SCAN with spin–orbit coupling, self-consistently and with no atom moved."], "in_general": "The DFT code finds the band edges self-consistently with spin–orbit coupling, on the ground state's structure. A Rashba or other linear coefficient is half the slope at which the spins' branches part, from where time reversal joins them. In r²SCAN, split-off energies lie typically 5% under the measurements in Carrier and Wei (arXiv:cond-mat/0403409). One giant Rashba splitting matches Sakano's photoemission (arXiv:1205.3005). The gaps are too narrow. The DFT code gives the levels and spins. Our own scripts take their differences and slopes, and take the crystal field out of a split-off energy by Hopfield's model."}, "notes": ["The DFT code calculated the crystal again in r²SCAN with spin–orbit coupling, self-consistently and with no atom moved.", "The crystal has an inversion, which with time reversal keeps every level twofold, so no band's spins are split."], "structure": {"cell": {"a": 8.355, "c": 14.604}, "sites": [["Rb", "4a", 0, 0, 0.25], ["Sn", "8h", 0.1777, 0.6777, 0], ["Br", "4c", 0, 0, 0], ["Br", "16l", 0.1605, 0.6605, 0.364]], "relaxed_in": "r²SCAN+rVV10", "starting_structure": "a calculated one from the Materials Project"}, "values": {"band_gap_with_spin–orbit_coupling_in_r²SCAN_in_eV": 2.5, "split-off_energy_of_the_valence_edge_in_r²SCAN_in_eV": null, "spin_splitting_at_the_valence_edge_in_r²SCAN_in_meV": 0, "linear_coefficient_of_the_valence_edge's_spin_splitting_in_r²SCAN_in_eV_Å": 0, "share_of_Rashba's_pattern_in_the_valence_edge's_spins_in_r²SCAN_in_%": 0, "share_of_the_valence_edge's_spins_on_one_axis_in_r²SCAN_in_%": null, "overall_share_of_the_valence_edge's_spins_on_one_axis_in_r²SCAN_in_%": null, "split-off_energy_of_the_conduction_edge_in_r²SCAN_in_eV": null, "spin_splitting_at_the_conduction_edge_in_r²SCAN_in_meV": 0, "linear_coefficient_of_the_conduction_edge's_spin_splitting_in_r²SCAN_in_eV_Å": 0, "share_of_Rashba's_pattern_in_the_conduction_edge's_spins_in_r²SCAN_in_%": 0, "share_of_the_conduction_edge's_spins_on_one_axis_in_r²SCAN_in_%": null, "overall_share_of_the_conduction_edge's_spins_on_one_axis_in_r²SCAN_in_%": null, "valley_splitting_of_the_valence_edge_in_r²SCAN_in_meV": 0}, "notes_on_the_results": {"notes": ["Band gap with the coupling: 2.50 eV, indirect, from a point near k = (0.29, 0.28, 0.99) to a point near the zone-boundary point k = (0, 0, 1), against 2.56 eV without it. Here k is in the reciprocal axes of the conventional cell.", "Without the coupling, neither edge is a threefold level that lies clear of the other bands, so no split-off energy is given."]}, "run_times": {"this_calculation": ["r²SCAN single point, 2 runs (16 atoms): 10 s (16 k-points) and 15 s (75 k-points) on 4 vCPUs (AMD EPYC).", "r²SCAN single point with band energies (16 atoms, 16 k-points, bands at 38 k-points): 8 s on 16 vCPUs (AMD EPYC).", "r²SCAN single point with band energies, 4 runs (16 atoms, 16 k-points): from 12 s to 17 s (both of those: bands at 15 k-points) on 4 vCPUs (AMD EPYC), summing to 58 s.", "r²SCAN+SOC single point with band energies (16 atoms, 16 k-points, with a search for the band edges over many further k-points): 31 s on 16 vCPUs (AMD EPYC).", "Together these used 16 vCPU-minutes."]}}